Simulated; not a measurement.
{"formula": "Mg5Zn", "space_group": "Cm", "property": "optical response and colour of a metal", "method": {"name": "r²SCAN", "program": "dft", "known_error": "In our tests on 21 metals, its reflectance near 633 nm missed the measured one by 4 percentage points in the median, but by 19 to 28 in copper, TiN and AuAl₂, and in an earlier test by 38 in VN."}, "notes": ["The spectrum is that of independent particles, without local fields or spin–orbit coupling. The free electrons' damping isn't calculated, but taken as 0.1 eV. The transitions between bands are smeared by 0.1 eV, and their lifetimes, which would smooth peaks and dips, are left out.", "A reflectance is a flat surface's at normal incidence, and the colour is that of its mirror reflection in daylight. They and ε are means over polarisations. The film is free-standing and has that mean ε, and the sunlight is AM1.5G. The sphere is far smaller than the wavelength, and a value for a range is a mean over photon energy.", "The lowest plasmon is taken as the first energy at which ε₁ rises through zero with an ε₂ under 2, or under 5 if that zero is sharp. The strongest peak of energy loss can lie far higher. Over 8 eV ε₁ often grazes zero, so the plasmon can be many eV wide, and another zero could have counted. Its energy hasn't been tested against measurement."], "values": {"unscreened_plasma_energy_of_free_electrons_eV": 6.88, "least_unscreened_plasma_energy_over_polarisations_eV": 6.67, "polarisation_of_plasmon_and_onset": "none, as they are those of the mean ε", "lowest_plasmon_eV": 11.2, "interband_onset_eV": null, "reflectance_percent": {"450 nm": 91, "550 nm": 90, "633 nm": 90, "650 nm": 89}, "permittivity_at_633_nm": {"ε1": -35, "ε2": 13}, "interband_ε2": {"0.5 eV": 127, "0.75 eV": 120, "1 eV": 80, "1.25 eV": 51, "1.5 eV": 30, "2 eV": 11, "3 eV": 2.8, "5 eV": 0.54}, "plasmonic_quality_−ε1/ε2_at_633_nm": 2.8, "colour_CIELAB": {"L*": 96, "a*": 0, "b*": 0, "C*": 0}, "sunlight_absorbed_by_an_opaque_piece_percent": 11, "daylight_through_a_10_nm_film_percent": 20, "width_of_hyperbolic_range_eV": 0.0, "absorption_of_a_small_sphere_in_water_um2_per_um3": {"400 to 700 nm": 4.3, "700 to 1350 nm": 1.2}, "mean_interband_ε2_from_800_to_2500_nm": 82}, "structure": {"cell": {"a": 11.32, "b": 3.19, "c": 7.203, "beta": 106.04}, "sites": [["Mg", "2a", 0, 0, 0], ["Mg", "2a", 0.0304, 0, 0.6028], ["Mg", "2a", 0.3106, 0, 0.6896], ["Mg", "2a", 0.359, 0, 0.2398], ["Mg", "2a", 0.6533, 0, 0.3377], ["Zn", "2a", 0.6998, 0, 0.9339]], "relaxed_in": "r²SCAN", "starting_structure": "a calculated one from the Alexandria database"}, "ground_state": {"method": "r²SCAN", "program": "dft", "energy_above_hull_meV_per_atom": 41, "magnetic_order": "none"}, "notes_on_the_results": {"notes": ["The free electrons' plasma energy is 6.88 eV (7.2 at 14° from a, 6.7 at 30° from c and 6.7 along b). With the transitions between bands, the lowest plasmon lies at 11.20 eV, where the mean ε₁ rises through zero and ε₂, with the free electrons' part, is 0.14.", "The mean ε₂ of the transitions between bands is already over 1 at 0.3 eV, the lowest energy that is looked at, so no onset is given. But it falls under 1 higher up. Counting only energies below 5 eV, it stays there longest from 4.13 eV, and that stretch lasts up to 19 eV, as far as is looked. A clear window, in which it stays under 1 just above the plasmon, is looked for only where the plasmon lies under 5 eV.", "The absorption of a small sphere of it in water has no strong, clear peak between 0.5 and 5 eV, but rises to 297 μm² per μm³ by 5 eV. The sphere's plasmon needs ε₁ near −3.5 and a small ε₂."]}, "run_times": {"this_property": ["r²SCAN single point with independent-particle optics (6 atoms, 480 k-points, 69 bands, k·p interpolation between the k-points): 1.8 min on 4 vCPUs (Intel Xeon)."]}}